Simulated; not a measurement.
{"formula": "Fr2NaLaBr6", "space_group": "Fm-3m", "property": "electric field gradients and quadrupole couplings", "method": {"name": "r²SCAN+rVV10", "program": "dft", "known_error": "In our tests on 74 crystals, 83 quadrupole couplings of various elements lay typically 10% from the measured ones, and within 25% four times in five, though small ones can be far off."}, "notes": ["The gradients are for atoms at rest. Vzz is the tensor's principal value of largest size. A coupling is the size of eQVzz/h, for the isotope's tabulated quadrupole moment Q (Stone, IAEA, INDC(NDS)-0833, 2021).", "The values leave out spin–orbit coupling.", "The remaining notes are on the crystal's structure and ground state.", "Nearly all the compounds of Fr from which the hull is built are copies of like elements' compounds, so a missing competing phase is likelier than usual.", "The gap of a halide in r²SCAN+rVV10 is typically 25 to 35% too narrow, by our tests.", "With spin–orbit coupling a gap in r²SCAN+rVV10 is usually too narrow, so it needn't be nearer the real one than the gap without."], "structure": {"cell": {"a": 11.5}, "sites": [["Fr", "8c", 0.25, 0.25, 0.25], ["Na", "4a", 0, 0, 0], ["La", "4b", 0.5, 0.5, 0.5], ["Br", "24e", 0.2474, 0, 0]], "relaxed_in": "r²SCAN+rVV10", "starting_structure": "a guess, made by putting other elements into another crystal's structure, with its cell estimated from like compounds, by learned potentials and a fit to DFT's volumes"}, "values": {"sites": {"Fr": {"Vzz_1e21_V_per_m2": 0.0}, "Na": {"Vzz_1e21_V_per_m2": 0.0}, "La": {"Vzz_1e21_V_per_m2": 0.0}, "Br": {"Vzz_1e21_V_per_m2": 4.24, "asymmetry": 0.0, "Vzz_axis": "along ⟨100⟩ (along its bonds to La and Na)", "isotope": "79Br", "quadrupole_coupling_size_MHz": 31.6, "highest_NQR_line_MHz": 15.8}}}, "ground_state": {"method": "r²SCAN+rVV10", "program": "dft", "energy_above_hull_meV_per_atom": 4, "magnetic_order": "none"}, "notes_on_the_results": {"notes": ["Among the atoms of Br, Vzz lies along 3 different directions.", "By Löwdin's projections, Br's p orbital along the axis of Vzz holds 1.79 electrons, and the two across it 1.89 each on average. These counts move charge from anions to cations, so they compare only between sites with like neighbours, and to about 0.03 electron. In our tests an imbalance of under 0.2 electron followed the gradient poorly."]}, "run_times": {"this_property": ["r²SCAN+rVV10 single point with electric field gradients (10 atoms, 5×5×5 k-mesh): 32 s on 4 vCPUs (Intel Xeon).", "r²SCAN+rVV10 single point (10 atoms, 5×5×5 k-mesh): 34 s on 4 vCPUs (Intel Xeon).", "Together these used 4.4 vCPU-minutes."]}}